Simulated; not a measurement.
{"formula": "Rb2CdP2O7", "space_group": "P2_1/c", "property": "vacancy", "of": {"defect": "P vacancy", "site": ["P", "4e", 0.2549, 0.7451, 0.5873], "charge": 0}, "method": {"name": "r²SCAN supercell, relaxed in a fixed cell", "program": "dft", "known_error": "In 25 pure metals the vacancy's energy was 0.3 eV from the measured one on average and up to 1.1 eV off, and five vacancies other than O's in compounds with a gap were 0.2 to 1.1 eV too low; no alloy or metallic compound was checked, and of magnetic compounds only two oxides, whose O vacancies were 0.3 and 0.9 eV too high."}, "notes": ["It is in a supercell of 96 atoms that repeats every 10.8 Å.", "In the compound the chemical potential of P is at most its element's, and wherever it is lower, the vacancy costs less by as much.", "Only the neutral defect was calculated, though in a crystal with a gap a charged one may cost less.", "An element's sites are numbered in the order in which the structure lists them.", "The remaining notes are on the crystal's structure and ground state.", "The gap in r²SCAN is typically 20 to 30% too narrow, by our tests."], "structure": {"cell": {"a": 5.391, "b": 9.946, "c": 15.614, "beta": 92.59}, "sites": [["Rb", "4e", 0.2152, 0.1553, 0.0749], ["Rb", "4e", 0.2373, 0.0204, 0.389], ["Cd", "4e", 0.2397, 0.1142, 0.8126], ["P", "4e", 0.2607, 0.7249, 0.2733], ["P", "4e", 0.2549, 0.7451, 0.5873], ["O", "4e", 0.016, 0.7037, 0.7876], ["O", "4e", 0.0893, 0.6232, 0.6001], ["O", "4e", 0.162, 0.659, 0.0189], ["O", "4e", 0.2439, 0.6646, 0.1764], ["O", "4e", 0.294, 0.6017, 0.3303], ["O", "4e", 0.4798, 0.6795, 0.782], ["O", "4e", 0.4712, 0.2082, 0.9188]], "relaxed_in": "r²SCAN", "starting_structure": "a calculated one from the Materials Project"}, "values": {"formation_energy_with_its_atom_put_in_its_element_eV": 10.64, "the_same_with_no_atom_moved_eV": 16.08, "element_as": "black P (space group Cmce; measured enthalpies usually start from red P or else from white P, which lies higher)", "change_of_net_moment_muB": 1.0}, "ground_state": {"method": "r²SCAN", "program": "dft", "energy_above_hull_meV_per_atom": 0, "magnetic_order": "none"}, "notes_on_the_results": {"notes": ["Of the sites that DFT relaxed, the cheapest is P2.", "Relaxing moves the nearest atoms: 4 O by between 1.06 Å inwards and 0.83 Å outwards. The distances that shorten by 0.4 Å or more, to under 3.6 Å, are 2 O–O from 2.54 to 1.35 Å, 1 O–Rb from 3.34 to 2.91 Å, 1 Cd–P from 3.43 to 2.93 Å, 1 O–Rb from 4.08 to 3.36 Å, 1 Cd–O from 3.49 to 2.50 Å, 1 Cd–O from 4.65 to 3.31 Å and 6 more, which may include new bonds.", "The crystal's gap in r²SCAN is 4.22 eV, and the vacancy leaves 5.0 electrons in it, about 0.4 eV above the valence band, and 1.0 empty states in it, about 2.2 eV above the valence band. Further filled levels lie up to about 0.3 eV above the valence band.", "One Rb lies 9.6 Å away, about as far as the supercell reaches, yet its bond to one O, which is 7.3 Å from the defect, goes from 3.17 to 3.28 Å. So the distortion may be that of the defect and its copies together, and a lone one's may differ. A learned potential (PET-OMat) gave DFT its first guess. It also pushed the atoms around this vacancy to look for other minima, and the lowest that it reached in that way led DFT to a higher form. DFT also started from the undistorted crystal, and that gave the form that counts. Ten further starting structures for DFT, on one of the sites, had a new bond or two between the vacancy's anions, or one anion moved into the empty site. Those gave no clearly lower form. Also relaxed: P2 from a starting structure with an anion in the empty site, 0.02 eV higher (its largest move is O's 1.41 Å, its shortest new contact is O–O at 1.31 Å and its highest filled level lies about 0.6 eV above the valence band); P2 from its first guess, 0.11 eV higher (its largest move is O's 1.39 Å, its shortest new contact is O–O at 1.33 Å and its highest filled level lies about 0.6 eV above the valence band); P2 from a pushed guess, 0.14 eV higher (its largest move is O's 1.40 Å, its shortest new contact is O–O at 1.31 Å and its highest filled level lies about 0.6 eV above the valence band); P2 from a starting structure with an anion in the empty site, 0.20 eV higher; P2 from a starting structure with bonded anions, 0.32 eV higher; P2 from a starting structure with bonded anions, 1.12 eV higher; P2 from a starting structure with bonded anions, 1.21 eV higher; P2 from a starting structure with bonded anions, 1.68 eV higher; P2 from a starting structure with an anion in the empty site, 4.91 eV higher. A further site was relaxed only with that potential, which puts P1 higher, though it can misrank them."]}, "run_times": {"this_property": ["The learned potential PET-OMat, relaxations of a supercell with a vacancy (95 atoms, 2 defect positions): 4.9 min on 16 vCPUs (AMD EPYC).", "r²SCAN relaxation in a fixed cell, 27 runs (3 k-points): from 39 s (96 atoms, 7 steps) to 4.2 min (95 atoms, spin-polarised, 11 steps) on 16 vCPUs (Intel Xeon), summing to 47 min.", "r²SCAN single point, 33 runs: from 28 s (48 atoms, 24 k-points) to 3.4 min (95 atoms, 12 k-points, spin-polarised) on 16 vCPUs, summing to 37 min.", "r²SCAN single point (48 atoms, 6 k-points): 25 s on 4 vCPUs (Intel Xeon).", "Together these used 24 vCPU-hours.", "Its runs, timed or not, include those on the perfect crystal, but not any shared ones behind its element's energy."]}}